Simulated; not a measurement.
{"formula": "Sr2Al3Sn", "space_group": "R-3m", "property": "relaxed structure and formation energy", "method": {"name": "r²SCAN", "program": "dft", "known_error": "On alloys and other crystals with few anions or none in our tests, it missed measured formation enthalpies by 0.05 eV per atom and volumes by 1.5% on average. Its competing phases and elements may have used any of our builds. Put on one zero, their energies agreed within 0.13 meV per atom in nine of ten, but about one magnetic run in fifty ended in another state."}, "notes": ["A learned potential took the relaxation's first steps, and DFT finished it. No distortion of lower symmetry was looked for, except any that an order of spins or orbitals brings, so the crystal may be unstable against one.", "The values with spin–orbit coupling rest on a further run, with no atom moved. All the others leave it out.", "The hull is built from a list of measured and predicted phases of these elements, in the same method. Most of those were relaxed by a learned potential and then loosely by DFT, which in a few left the potential's cell as it was.", "The states at the Fermi level are averaged over about 0.1 eV.", "The formation energy is relative to fcc Sr (ferromagnetic in r²SCAN, unlike the real metal; the moments lower that metal by about 8 meV per Sr atom), fcc Al and grey Sn.", "Our list of phases has no other structure of this formula, so none was compared.", "r²SCAN puts grey tin, the reference for Sn, about 0.1 eV per atom too far below white tin, the metal (against the real difference in Mehl et al., arXiv:2010.07168). So a metal's formation energy can be about 0.1 eV too high for each Sn atom, as our fit to measured intermetallics also finds, with a wide scatter. That changes its energy above the hull only where elemental Sn is a competing phase."], "structure": {"cell": {"a": 5.795, "c": 15.315}, "sites": [["Sr", "6c", 0, 0, 0.3775], ["Al", "9d", 0.5, 0, 0.5], ["Sn", "3a", 0, 0, 0]], "relaxed_in": "r²SCAN", "before_relaxation": {"source": "a calculated one from the Alexandria database", "space_group": "R-3m", "cell": {"a": 5.778, "c": 15.694}, "sites": [["Sr", "6c", 0, 0, 0.3792], ["Al", "9d", 0.5, 0, 0.5], ["Sn", "3a", 0, 0, 0]]}}, "values": {"formation_energy_eV_per_atom": -0.368, "energy_above_hull_meV_per_atom": 100, "cohesive_energy_eV_per_atom": 3.31, "band_gap_eV": 0.0, "states_at_fermi_level_per_eV_per_atom": 0.43, "unenhanced_sommerfeld_coefficient_mJ_per_K2_per_mol_of_atoms": 1.0, "density_g_per_cm3": 4.19, "volume_Å3_per_atom": 24.74, "magnetic_order": "none", "formation_energy_with_spin_orbit_eV_per_atom": -0.369, "band_gap_with_spin_orbit_eV": 0.0, "states_at_fermi_level_with_spin_orbit_per_eV_per_atom": 0.43, "dimensions_of_bonding": 3, "is_polar": false, "nearest_neighbours_Å": {"Al–Al": 2.9, "Al–Sn": 3.05, "Sr–Sn": 3.41}, "neighbours": {"Sr": "3 Sn at 3.41 Å, 9 Al (6 at 3.45 and 3 at 3.64 Å) and 4 Sr (3 at 3.61 and 1 at 3.75 Å)", "Al": "4 Al at 2.90 Å, 2 Sn at 3.05 Å and 6 Sr (4 at 3.45 and 2 at 3.64 Å) [icosahedron]", "Sn": "6 Al at 3.05 Å and 6 Sr at 3.41 Å [icosahedron]"}, "lowest_mixture_of_other_formulas": [{"formula": "Sr3Al2Sn2", "space_group": "Immm", "share_of_atoms": 0.583, "formation_energy_eV_per_atom": -0.617, "structure_is_from": "the Materials Project"}, {"formula": "SrAl4", "space_group": "I4/mmm", "share_of_atoms": 0.417, "formation_energy_eV_per_atom": -0.26, "structure_is_from": "the Materials Project"}], "energy_above_that_mixture_meV_per_atom": 100}, "notes_on_the_results": {"notes": ["No moments survive from a start with parallel spins."]}, "run_times": {"relaxation_and_ground_state": ["The learned potential PET-MAD, first guess at the structure, which DFT may not use (6 atoms): 9 s on 4 vCPUs (Intel Xeon).", "r²SCAN single point, 4 runs (6 atoms): from 5 s (6×6×6 k-mesh, light settings) to 8 s (9×9×9 k-mesh) on 4 vCPUs (AMD EPYC), summing to 28 s.", "r²SCAN relaxation (6 atoms, 320 k-points, 4 steps): 9 s on 4 vCPUs (AMD EPYC).", "r²SCAN relaxation (6 atoms, 9×9×9 k-mesh, 4 steps): 9 s on 16 vCPUs (AMD EPYC).", "r²SCAN single point with band energies (6 atoms, 7×7×7 k-mesh, bands at 189 k-points): 10 s on 4 vCPUs (AMD EPYC).", "r²SCAN single point with density of states (6 atoms, 5×5×5 k-mesh, 10×10×10 k-mesh for the density of states): 8 s on 4 vCPUs (AMD EPYC).", "r²SCAN+SOC single point with density of states (6 atoms, 5×5×5 k-mesh, 10×10×10 k-mesh for the density of states): 12 s on 16 vCPUs (AMD EPYC).", "Together these used 9.9 vCPU-minutes."]}}